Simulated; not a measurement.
{"subject": "Segregation of S in place of Al to the Σ7 (321)[-111] symmetric tilt boundary of RuAl (CsCl type)", "series": ["Guests in place of Al at the Σ7 (321)[-111] symmetric tilt boundary of RuAl (CsCl type), in which the guest changes", "S in place of Al at the grain boundaries of RuAl (CsCl type), in which the boundary changes"], "method": "Plane-wave PAW r²SCAN, at a cutoff of 450 eV, with no spin–orbit coupling, zero-point energy or entropy. The periodic cell has 180 sites and one guest for every 1.00 nm² of the boundary, 9.4 Å from its images. Its size is fixed, and its second boundary, whose atoms are held, is 12.2 Å away. The learned potential PET-MAD proposed forms at the boundary from 52 starts. r²SCAN relaxed 7 of those forms, mostly the likeliest to be lowest. The perfect crystal, in a cell of 128 sites, was searched likewise. Throughout, the perfect crystal included, the guest replaces one Al atom. It may prefer another sort of site, which isn't compared here. A guest beside a vacancy wasn't tried, and a large one may lie lower there. Relaxations ran to 0.015 eV/Å, looser than the program's default, on 4 k-points with a Gaussian smearing of 0.25 eV. Each energy is a single point on 23 k-points, at a smearing of 0.15 eV, with a search for lower electronic states, extrapolated to no smearing. In those the program solves a few k-points and interpolates to the rest, which isn't its default, and the search's trials take a coarser mesh. The other cells' meshes are about as dense. The other methods are such single points on r²SCAN's lowest structures, scaled to their own volume of RuAl: PBEsol (360 eV, lengths × 0.9975) and RPBE (360 eV, lengths × 1.0131). Neighbours are an element's atoms up to 1.25 times as far as its nearest. A segregation energy is a form's energy less that of the guest's lowest form in the perfect crystal, so a negative one means that the boundary binds it. Whether the guest would dissolve or precipitate isn't tested.", "known_errors": "In our tests on 6 cases in conducting compounds, twice the area moved the lowest segregation energy by 0.03 eV on average (3% of the mean size, and at most 0.05 eV), and the change in the work of separation by 0.02 eV on average (2% of the mean size, and at most 0.03 eV). Harder searches on other potentials found a form over 0.05 eV lower, in the bulk or at the boundary, in 1 of 20 random cases, and on the faces in 1 of 20. The wider cells were of NiAl, RuAl and TiN, the searches were in those, ZrN and TaN, and neither had a silicide or an antisite.", "lab_check": "Too few measurements could be compared to pass or fail our segregation energies in conducting compounds. Against the only one, a loosely measured free energy in NiAl, r²SCAN bound the guest too strongly, by 438% of the measured size.", "clean_boundary": {"method": "r²SCAN", "crystal": "CsCl type", "sigma": 7, "disorientation_deg": 38.21, "energy_J_m2": 1.542, "excess_volume_A": 0.24, "work_of_separation_J_m2": 3.82, "roomiest_hole_radius_A": 1.94, "roomiest_hole_radius_in_the_bulk_A": 1.67, "repeat_in_coincidence_cells": 1, "found_by": "A search of 764 trials on interatomic potentials, ranked by the learned PET-MAD, varied the grains' slide, the boundary's number of atoms and its repeat, at the crystal's composition. r²SCAN relaxed the lowest candidates, and this is the lowest of those that ended soundly, or the simplest that ties with it."}, "in_the_perfect_crystal": [{"form": "in place of Al", "r²SCAN": {"site_without_the_guest": {"neighbours": "8 Ru at a mean 2.58 Å and 6 Al at a mean 2.98 Å", "Voronoi_volume_A3": 13.3}, "guest_to_neighbours_A": {"Ru": [2.46, 2.46, 2.46, 2.46, 2.47, 2.47, 2.47, 2.47], "Al": [3.1, 3.1, 3.1, 3.1, 3.1, 3.1]}, "guest_Voronoi_volume_A3": 12.2, "largest_move_of_the_host_A": 0.12, "guest_Bader_charge_e": -0.59}}], "at_the_boundary": [{"form": "in place of Al, on the plane (the tightest site)", "such_places_per_nm2": 3.0, "r²SCAN": {"site_without_the_guest": {"neighbours": "7 Ru at a mean 2.50 Å and 5 Al at a mean 2.90 Å", "Voronoi_volume_A3": 12.8}, "guest_to_neighbours_A": {"Ru": [2.24, 2.26, 2.27, 2.34, 2.38, 2.4], "Al": [2.74, 2.76, 3.12, 3.19, 3.24]}, "guest_Voronoi_volume_A3": 11.6, "largest_move_of_the_host_A": 0.3, "guest_Bader_charge_e": -0.64, "segregation_energy_eV": -0.9}}, {"form": "in place of Al, 2.2 Å from the plane", "such_places_per_nm2": 3.0, "r²SCAN": {"site_without_the_guest": {"neighbours": "7 Ru at a mean 2.55 Å and 5 Al at a mean 2.89 Å", "Voronoi_volume_A3": 13.4}, "guest_to_neighbours_A": {"Ru": [2.28, 2.31, 2.32, 2.33, 2.4, 2.47, 2.76], "Al": [2.81, 2.87, 2.95, 3.04, 3.2]}, "guest_Voronoi_volume_A3": 11.9, "largest_move_of_the_host_A": 0.31, "guest_Bader_charge_e": -0.61, "segregation_energy_eV": -0.58}}, {"form": "in place of Al, 2.3 Å from the plane", "such_places_per_nm2": 3.0, "r²SCAN": {"site_without_the_guest": {"neighbours": "8 Ru at a mean 2.61 Å and 6 Al at a mean 2.98 Å", "Voronoi_volume_A3": 13.4}, "guest_to_neighbours_A": {"Ru": [2.29, 2.32, 2.32, 2.33, 2.38, 2.55, 2.74], "Al": [2.81, 2.94, 2.96, 3.02, 3.23]}, "guest_Voronoi_volume_A3": 12.1, "largest_move_of_the_host_A": 0.43, "guest_Bader_charge_e": -0.6, "segregation_energy_eV": -0.41}}, {"form": "in place of Al, 1.3 Å from the plane", "such_places_per_nm2": 3.0, "r²SCAN": {"site_without_the_guest": {"neighbours": "7 Ru at a mean 2.57 Å and 6 Al at a mean 2.98 Å", "Voronoi_volume_A3": 13.7}, "guest_off_that_site_A": 0.36, "guest_to_neighbours_A": {"Ru": [2.27, 2.28, 2.35, 2.37, 2.38], "Al": [2.72, 2.84, 3.23, 3.26, 3.29, 3.38]}, "guest_Voronoi_volume_A3": 12.9, "largest_move_of_the_host_A": 0.3, "guest_Bader_charge_e": -0.64, "segregation_energy_eV": -0.38}}, {"form": "in place of Al, 1.5 Å from the plane", "such_places_per_nm2": 3.0, "r²SCAN": {"site_without_the_guest": {"neighbours": "7 Ru at a mean 2.58 Å and 6 Al at a mean 2.93 Å", "Voronoi_volume_A3": 13.6}, "guest_to_neighbours_A": {"Ru": [2.27, 2.3, 2.34, 2.35, 2.48, 2.5], "Al": [2.84, 2.97, 3.0, 3.04, 3.04, 3.38]}, "guest_Voronoi_volume_A3": 12.7, "largest_move_of_the_host_A": 0.29, "guest_Bader_charge_e": -0.61, "segregation_energy_eV": -0.36}}, {"form": "in place of Al, 2.9 Å from the plane", "such_places_per_nm2": 3.0, "r²SCAN": {"site_without_the_guest": {"neighbours": "8 Ru at a mean 2.61 Å and 6 Al at a mean 3.00 Å", "Voronoi_volume_A3": 13.6}, "guest_to_neighbours_A": {"Ru": [2.32, 2.39, 2.39, 2.39, 2.4, 2.43, 2.59], "Al": [2.89, 3.01, 3.07, 3.08, 3.1]}, "guest_Voronoi_volume_A3": 12.4, "largest_move_of_the_host_A": 0.39, "guest_Bader_charge_e": -0.59, "segregation_energy_eV": -0.21}}, {"form": "in place of Al, 0.3 Å from the plane (the roomiest site)", "such_places_per_nm2": 3.0, "r²SCAN": {"site_without_the_guest": {"neighbours": "8 Ru at a mean 2.71 Å and 6 Al at a mean 3.19 Å", "Voronoi_volume_A3": 15.3}, "guest_off_that_site_A": 0.52, "guest_to_neighbours_A": {"Ru": [2.3, 2.38, 2.38, 2.38, 2.39, 2.6], "Al": [2.89, 3.06, 3.09, 3.09, 3.54]}, "guest_Voronoi_volume_A3": 13.6, "largest_move_of_the_host_A": 0.28, "guest_Bader_charge_e": -0.6, "segregation_energy_eV": -0.15}}], "lowest_form": {"segregation_energy_eV": {"r²SCAN": -0.9, "PBEsol": -0.9, "RPBE": -0.92}, "agreement": "The methods agree on the sign. In r²SCAN, PBEsol and RPBE the boundary binds the guest. They span 0.02 eV, or 2% of the largest."}, "cohesion": {"method": "The cell is parted at the weakest cut that was found for the clean boundary (others may be as weak) by 13 Å of vacuum, with a dipole correction, and relaxed. The change in the work of separation is the guest's energy on the faces less that in its lowest form at the boundary (Rice and Wang's measure), so a positive one strengthens it and a negative one embrittles it. This is ideal brittle parting, with no plasticity, and it matters only as far as the guest gathers there. r²SCAN relaxed 2 of the potential's forms on the faces.", "lab_check": "Too few measurements could be compared to pass or fail our changes to cohesion in conducting compounds. r²SCAN had the right sign for 0 of 2 guests that mechanical tests find to strengthen NiAl's boundaries, or for 2 of 2 with the guest left where the cut finds it. No other compound was checked.", "doubts": ["Some of these results are doubtful; see the notes after them."], "with_the_guest_in_its_lowest_form_on_or_just_under_either_face": {"form": "in place of Al, in the outermost plane of a face that ends in Al and Ru", "r²SCAN": {"site_without_the_guest": {"neighbours": "5 Ru at a mean 2.56 Å and 3 Al at a mean 2.92 Å"}, "guest_to_neighbours_A": {"Ru": [2.34, 2.4, 2.42, 2.43, 2.51], "Al": [2.98, 3.03, 3.08]}, "largest_move_of_the_host_A": 0.24, "guest_Bader_charge_e": -0.64, "change_in_work_function_eV": -0.09, "segregation_energy_eV": -2.03}, "change_in_work_of_separation_eV_per_guest": {"r²SCAN": -1.13, "PBEsol": -0.84, "RPBE": -1.08}, "at_this_coverage": {"r²SCAN": {"J_m2": -0.18, "percent_of_the_clean_work": -4.7}}, "agreement": "The methods agree on the sign. In r²SCAN, PBEsol and RPBE it lowers the work of separation of the boundary. They span 0.29 eV, or 26% of the largest."}, "with_the_guest_left_where_that_cut_finds_it": "the same form", "notes_on_the_results": {"doubts": ["In r²SCAN, on the faces, the cell without the guest is magnetic, which may be an artefact."]}}, "structure": {"about": "The lowest form at the boundary, relaxed in r²SCAN, in Å, from the guest outwards. The boundary is normal to z.", "cell": [[8.611, -6.444, 0.0], [6.889, 6.444, 0.0], [0.0, 0.0, 24.395]], "atoms": "S 0.00 0.00 0.00; Ru 2.24 -0.01 0.02; Ru -1.15 -0.39 1.91; Ru -1.12 -0.49 -1.92; Ru 0.60 1.84 -1.32; Ru 0.46 -2.33 -0.02; Ru 0.57 1.93 1.29; Al 1.39 -0.37 2.33; Al 1.45 -0.50 -2.30; Ru -2.95 -0.02 0.03; Al -2.02 1.92 -1.39; Al -2.05 2.02 1.38; Al -2.10 -2.46 -0.09; Al -0.23 -2.65 2.84; Al 3.12 -2.37 -0.08; Al -0.29 1.32 -3.70; Al 3.19 1.86 -1.40; Al -0.19 -2.74 -2.85; Al 3.16 1.96 1.38; Al -0.32 1.45 3.69; Al -0.31 3.99 -0.13; Al -3.80 -0.50 -2.23; Al -3.86 -0.38 2.26; Ru 3.94 -0.42 2.16; Ru 2.36 -2.65 2.80; Ru 3.99 -0.53 -2.14; Ru 2.32 1.38 -3.73; Ru 2.24 4.02 -0.07; Ru 2.28 1.50 3.72; Ru 2.39 -2.77 -2.83; Ru 0.51 -0.84 4.54; Ru 0.56 -0.97 -4.54; Ru -2.81 -2.64 2.76; Ru -1.05 3.67 -2.83; Ru -1.11 -4.46 1.30; Ru -2.77 -2.75 -2.79; Ru -1.07 -4.53 -1.31; Ru -1.08 3.80 2.81; Ru -2.85 1.35 -3.70; Al 1.44 -4.45 1.38; Al 1.54 3.68 -2.84; Ru -2.88 1.47 3.69; Al 4.93 0.03 0.01; Al 1.50 3.78 2.83; Ru -2.89 4.06 -0.06; Al 1.47 -4.56 -1.39; Al -2.06 -0.84 4.50; Al -2.01 -0.95 -4.50; Ru -4.55 1.93 -1.31; Ru -4.58 2.00 1.29; Al -5.43 0.01 0.01; Al 3.10 -0.83 4.57; Al 3.15 -0.95 -4.55; Al -3.63 3.68 -2.87; Al -3.66 3.78 2.86; Ru 0.61 3.19 -5.26; Ru -1.16 -3.12 5.25; Ru 0.56 -4.96 3.71; Ru 0.56 3.32 5.26; Ru -1.14 0.88 -6.09; Ru -1.11 -3.25 -5.25; Al 1.44 -3.12 5.25; Ru -1.18 1.01 6.08; Al 4.89 1.34 -3.71; Al 4.85 1.47 3.71; Ru 0.59 -5.08 -3.71; Al 1.45 0.88 -6.10; Al 1.40 1.02 6.10; Al 1.49 -3.25 -5.25; Al -1.96 3.19 -5.25; Al -2.00 3.32 5.25; Ru -4.59 -0.97 -4.53; Ru -4.65 -0.85 4.53; Al -5.45 1.33 -3.72; Ru -6.38 -0.53 -2.14; Al -5.48 1.47 3.72; Ru -6.44 -0.41 2.17; Al 6.46 -0.39 2.26; Al 6.53 -0.51 -2.22; Al 3.22 3.21 -5.25; Al 3.17 3.34 5.24; Al -0.36 -1.29 6.93; Al -0.31 -1.43 -6.95; Al -0.30 5.49 -4.55; Al -3.72 0.88 -6.09; Al -3.76 1.02 6.09; Al -0.35 5.61 4.57; Ru 4.01 -3.13 5.26; Ru 5.69 -0.84 4.55; Ru 3.99 1.03 6.10; Ru 4.04 0.89 -6.10; Ru 5.74 -0.96 -4.54; Ru 4.06 -3.25 -5.26; Ru 2.24 -1.28 6.93; Ru 2.29 -1.42 -6.93; Ru 7.49 -0.02 0.04; Ru -2.92 -1.28 6.91; Ru -2.88 -1.42 -6.92; Al -0.23 2.73 -7.62; Al -0.32 -5.42 6.10; Al -0.30 2.86 7.64; Al -0.27 -5.56 -6.10; Ru 2.35 2.74 -7.65; Ru 0.56 -3.56 7.66; Ru 2.28 2.88 7.65; Ru 0.53 0.57 8.48; Ru 0.57 0.42 -8.49; Ru 0.63 -3.70 -7.65; Al 4.81 -1.29 6.94; Al 4.85 -1.43 -6.95; Ru -2.82 2.74 -7.65; Ru -1.16 5.02 -6.93; Ru -2.89 2.88 7.66; Al -2.02 -3.57 7.64; Al -1.95 -3.71 -7.62; Al -2.00 0.41 -8.47; Ru -1.21 5.16 6.94; Al -2.05 0.58 8.47; Ru -6.30 0.88 -6.10; Ru -6.35 1.02 6.10; Al -5.52 -1.29 6.93; Al -5.48 -1.43 -6.95; Al 3.15 -3.57 7.65; Al 3.12 0.58 8.48; Al 3.17 0.41 -8.48; Al 3.22 -3.71 -7.62; Al 1.31 -1.76 9.33; Ru -1.26 -1.74 9.35; Al 1.36 -1.89 -9.35; Ru -4.59 0.41 -8.49; Ru -1.23 -1.92 -9.40; Ru -4.64 0.56 8.48; Ru 5.69 0.57 8.48; Al -3.86 -1.76 9.33; Ru 5.74 0.41 -8.49; Al -3.81 -1.89 -9.34; Ru 3.90 -1.75 9.36; Al 1.60 2.27 -9.93; Ru -1.01 2.27 -10.04; Ru 3.93 -1.92 -9.40; Al 1.47 2.44 9.98; Al 1.40 -5.86 8.48; Ru -1.13 2.45 10.06; Ru 0.49 4.52 -9.40; Ru 0.46 4.70 9.35; Al -2.09 4.55 -9.35; Al -2.14 4.69 9.34; Al -0.25 -4.01 9.98; Al -0.12 -4.18 -9.93; Al -3.56 2.26 -9.93; Al -0.39 0.05 10.80; Al -0.29 -0.14 -10.82; Al -3.69 2.43 9.98; Ru 2.32 -4.00 10.06; Ru 2.17 0.04 10.87; Ru 4.15 2.27 -10.04; Al -7.16 0.41 -8.48; Ru 4.04 2.45 10.06; Ru 2.43 -4.18 -10.04; Ru 2.27 -0.10 -10.91; Ru -3.00 0.04 10.87; Ru -2.90 -0.10 -10.91; Al 4.78 0.05 10.80; Al 4.88 -0.14 -10.82; Al -5.45 -0.14 -10.82; Al -5.55 0.05 10.80; Ru 0.54 -2.14 12.09; Ru 0.50 1.95 -12.13; Al -2.05 -2.10 11.97; Al -2.12 1.91 -12.18; Al 3.12 -2.10 11.97; Al 3.05 1.91 -12.18; Al -0.32 4.34 11.97; Ru -1.23 -4.49 -12.13; Al 1.32 -4.54 -12.18; Ru 7.34 0.04 10.87; Ru -4.63 -2.14 12.09; Ru -4.67 1.95 -12.13; Ru -2.90 4.31 12.09; Ru 7.44 -0.10 -10.91"}, "run_times": ["relaxations with the learned potential PET-MAD, which propose the guest's sites, 3 runs (128 to 180 atoms): 39 to 398 s each on 16 vCPUs (AMD EPYC, Intel Xeon).", "r²SCAN relaxation, 11 runs (128 to 180 atoms): 85 to 582 s each on 8 vCPUs (AMD EPYC, Intel Xeon).", "r²SCAN single point, with a search for lower electronic states, in the DFT code, 2 runs (128 to 180 atoms): 162 to 920 s each on 16 vCPUs (AMD EPYC).", "r²SCAN single point, with a search for lower electronic states, in the DFT code, 10 runs (128 to 180 atoms): 35 to 51 s each on one H200.", "PBEsol stresses of the perfect crystal, for its lattice, in the DFT code (2 atoms): 5 s on 16 vCPUs (AMD EPYC).", "PBEsol single point, with a search for lower electronic states, in the DFT code (128 atoms): 83 s on 16 vCPUs (AMD EPYC).", "PBEsol single point, with a search for lower electronic states, in the DFT code, 5 runs (128 to 180 atoms): 17 to 27 s each on one H200.", "RPBE stresses of the perfect crystal, for its lattice, in the DFT code (2 atoms): 5 s on 16 vCPUs (AMD EPYC).", "RPBE single point, with a search for lower electronic states, in the DFT code (128 atoms): 125 s on 16 vCPUs (AMD EPYC).", "RPBE single point, with a search for lower electronic states, in the DFT code (128 atoms): 21 s on one H100.", "RPBE single point, with a search for lower electronic states, in the DFT code, 4 runs (180 atoms): 19 to 39 s each on one H200.", "r²SCAN relaxation (180 atoms): 804 s on 16 vCPUs (AMD EPYC).", "r²SCAN relaxation, 3 runs (180 atoms): 27 to 39 s each on one H200."]}